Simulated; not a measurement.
{"formula": "TmAu3", "space_group": "Pmmn", "property": "Mössbauer parameters", "of": {"nucleus": "197Au"}, "method": {"name": "r²SCAN", "program": "our DFT code", "known_error": "Those of linear gold(I) were 11 to 38% too small, and those of square-planar gold(III) up to 1.9 mm/s off, most of all where the measured one is near zero."}, "notes": ["Spin–orbit coupling is left out, which can move the gradients at and beside Au. In our tests it moved some heavy elements' by next to nothing, and Bi's in Bi₂Se₃ by over half.", "The line was fitted to shifts from −1.47 to +2.45 mm/s, so one outside that range may be further off.", "The remaining notes are on the crystal's structure and ground state.", "Tm is calculated as trivalent, with its 4f electrons held in the core, so their moment and levels are left out. Its PAW file is pslibrary's, regenerated with an added f projector that was set by agreement with VASP.", "The ground state's values with spin–orbit coupling are our DFT code's without it, plus the changes that VASP finds in r²SCAN, since our DFT code can't add it with our PAW files that hold 4f electrons in the core."], "caution": "The crystal's structure or ground state is in some doubt; see the notes after the results.", "structure": {"origin_choice": 2, "cell": {"a": 4.966, "b": 6.07, "c": 5.083}, "sites": [["Tm", "2a", 0.25, 0.25, 0.1557], ["Au", "2b", 0.25, 0.75, 0.1633], ["Au", "4e", 0.25, 0.5054, 0.6614]], "relaxed_in": "r²SCAN", "starting_structure": "a calculated one from the Materials Project"}, "values": {"sites": {"Au1": {"isomer_shift_mm_per_s": null, "quadrupole_splitting_mm_per_s": -1.35, "Vzz_1e21_V_per_m2": -12.2, "asymmetry": 0.53, "Vzz_axis": "along c"}, "Au2": {"isomer_shift_mm_per_s": null, "quadrupole_splitting_mm_per_s": 0.27, "Vzz_1e21_V_per_m2": 2.45, "asymmetry": 0.55, "Vzz_axis": "at 40° to its shortest bond (to Au)"}}}, "ground_state": {"method": "r²SCAN", "program": "our DFT code", "energy_above_hull_meV_per_atom": 0, "magnetic_order_without_4f_moments": "none"}, "notes_on_the_results": {"notes": ["The parameters are for atoms at rest. Velocities are for the γ ray of 77.3 keV. The splitting has the sign of eQVzz, for the ground level's tabulated quadrupole moment Q of +547 mb (Stone, IAEA, INDC(NDS)-0833, 2021). A site's number counts its element's sites in the structure's order.", "At Au1 the isomer shift comes out as +3.24 mm/s.", "At Au2 the isomer shift comes out as +3.47 mm/s.", "By Löwdin's projections in our DFT code, Au1's d orbitals hold 9.66 electrons, and dxy + dx²−y² − (dxz + dyz)/2 − dz² is −0.01, with z along the axis of Vzz; Au2's d orbitals hold 9.66 electrons, and dxy + dx²−y² − (dxz + dyz)/2 − dz² is −0.01, with z along the axis of Vzz. These counts move charge from anions to cations, so they compare only between sites with like neighbours, and to about 0.03 electron. A positive imbalance makes Vzz more positive, but uneven p orbitals, which aren't counted, often outweigh it.", "The isomer shift is against a source in Pt, from the density at the nucleus by a straight line that is fitted to the measured shifts of 12 sites. It misses those by nearly a fifth of their range, so the shift isn't given as a value. Any hyperfine field from the 4f moments of Tm is left out.", "The remaining notes are on the crystal's structure and ground state.", "Learned potentials relaxed some other structures of this formula and put them higher, and DFT didn't calculate them, so one may still be lower."]}, "run_times": {"this_property": ["Our DFT code, r²SCAN single point with electric field gradients (8 atoms, 2,592 k-points): 2.5 min on 4 vCPUs (Intel Xeon).", "Our DFT code, r²SCAN single point with electric field gradients on a coarser k-mesh as a check (8 atoms, 1,260 k-points): 2.3 min on 4 vCPUs (Intel Xeon).", "Our DFT code, r²SCAN single point (8 atoms, 588 k-points): 35 s on 4 vCPUs (AMD EPYC).", "Together these used 22 vCPU-minutes."]}}